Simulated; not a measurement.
{"property": "core-level binding energies and their shifts (XPS)", "surface": "hydroxylated α-Al₂O₃(0001), with 5.1 terminal OH and 5.1 bridging OH per nm²", "species": "HfCl4 (hafnium tetrachloride), adsorbed whole. Its Hf is bonded to 2 O of the surface. It accepts 2 hydrogen bonds. Within the slab 1 O–H bond opened and 1 O–H bond formed.", "structure_from": "r²SCAN+rVV10 in our DFT code relaxed it, after a search with a learned potential. It's the lowest structure found in which the adsorbate stays whole, and its reactions, which may lead lower, weren't searched for. In that functional it lies at -2.07 eV from the clean slab and the free adsorbate.", "series": ["Core levels after adsorption of the compounds MCl4 on hydroxylated α-Al₂O₃(0001), with 5.1 terminal OH and 5.1 bridging OH per nm², changing the central atom M", "Core levels after adsorption of HfCl4 on α-Al₂O₃(0001), changing how the surface is ended"], "slab": "The slab was cut from the bulk crystal, with 4 Al–O₃–Al layers, of which the lowest is held. Water was split on it, at places that were sought with the learned potential PET-MAD and ranked in r²SCAN+rVV10. Its back has the same ending, which is held too. Here its cell has 28 H, 98 O, 56 Al, Hf and 4 Cl in all, on 1.37 nm², which makes 0.73 of the added species per nm².", "definition": "A binding energy is the energy that takes one electron out of that atom's core shell, with the other electrons relaxed and the nuclei held, as in the main line of an X-ray photoelectron spectrum (XPS). It counts from the clean face's vacuum level, with the substrate's own lines held where they are on the clean face, as spectra are aligned in practice. A measured spectrum counts from the sample's Fermi level, and so lies several eV lower, so it's the distances between the lines here, the substrate's included, that compare with one. A shift is this line less the other, so that a positive one is a higher binding energy. Its initial-state part is the change in the depth of the shell's Kohn–Sham level without a hole, and its final-state part is the rest, which is negative where the hole is better screened. Satellites, multiplets and vibrations are left out.", "method": "Plane-wave PAW DFT in VASP 6.6.1, in r²SCAN, HSE06 and PBEsol, all on that one structure, with a cutoff of 450 eV, real-space projectors, Gaussian smearing of 0.05 eV, the Γ point, and the Coulomb kernel cut off across the vacuum. The PAW files are H, O, Al_GW, Hf_sv_GW and Cl_GW. Each energy is the difference of two self-consistent total energies, with and without the hole (ΔSCF). The hole is spherical and has no spin, and the rest of the core is frozen. The runs have no spin. The electron leaves the slab. Our own classical correction turns the thin slab, with a hole in every cell, into a thick solid with one hole. It treats the hole as a charge in a layered dielectric (after Komsa and Pasquarello, Phys. Rev. Lett. 110, 095505, 2013), whose permittivity is the slab's own answer to a field in r²SCAN. With a hole the bands' fillings are held, with few or no empty bands, so VASP's warnings of too few bands and of their order are expected. The energy is minimised until a step gains under 3 meV, or for at most 16 steps (twice, if those still gain over 30), in PBEsol from the ground state's orbitals, and then in each other functional from the last one's. That aims at the state which grows out of the ground state, though where the hole pulls an empty level down, electrons can drift into it. Charges are Bader's, from critic2, and count the hole's own. They're only a rough guide to a shift, since a hole makes its atom's basin swell, and the border between two atoms of one element moves easily. So a species' gain of Bader electrons overstates what the hole draws from the slab, most of all where its atom is bonded to the surface. A bond here is a distance within about 0.4 Å of the sum of two covalent radii.", "scale": "The calculation gives only differences, so each functional is made to match one measured line of each element, which no shift depends on: Hf 4f7/2 at 14.2 eV from the Fermi level in hafnium (as given by the X-Ray Data Booklet), with HSE06 made to match r²SCAN on HfCl4 gas instead; Cl 2p3/2 at 207.39 eV in HCl gas (as given by Beach, 1985); O 1s at 539.9 eV in H2O gas (as given by Ozaki et al., 2016); Al 2p3/2 at 72.7 eV from the Fermi level in aluminium (as given by Preobrajenski et al., 2021), with HSE06 made to match r²SCAN on AlCl3 gas instead. ", "known_errors": "Our lab check was on OH, water and small molecules on oxides, half of them on TiO₂. r²SCAN missed 14 measured shifts between two lines of one element in one sample by 0.30 eV on average, or 11% of their mean size (HSE06 by 0.31 eV and PBEsol by 0.29 eV), and by 1.1 at most, and had the right sign in 14 of the 14 of 0.2 eV or more. It missed 4 distances between lines of unlike elements by 0.34 eV on average, or 0.16% (HSE06 by 0.26 eV and PBEsol by 0.53 eV), and by 0.5 at most. That met our own marks. It had no case like this one, with such a species on this sort of substrate, so these values' errors may be larger. A transition metal's own line in a compound is less sure: r²SCAN missed 6 measured shifts of Ti, Cr, Fe and Co between gases by 0.45 eV on average, or 18% (HSE06 by 0.30 eV). The scale of Hf and Al is set in a metallic crystal, and carries over to other materials less well. On such scales r²SCAN's binding energies of gases were off from measurements by -0.1 to +0.1 eV for Sn, -1.2 to -0.3 eV for Ti, -1.1 to -0.3 eV for Cr, +0.3 to +0.4 eV for Fe and +0.2 to +0.9 eV for Co (at most 0.3%), and no other element was tested. A distance between such a line and another element's has that error too, and shifts between like compounds should be surer. On the molecules by which we chose the PAW files, r²SCAN's shifts differed on average from those of all-electron PySCF, whose whole core relaxes, by 0.04 eV for Hf (2%; 3 molecules; 0.25 eV in the final-state part alone), 0.09 eV for Cl (3%; 7 molecules; 0.03 eV in the final-state part alone), 0.03 eV for O (2%; 8 molecules; 0.05 eV in the final-state part alone) and 0.15 eV for Al (6%; 6 molecules; 0.09 eV in the final-state part alone). In tests on a few insulators and semiconductors, a line moved by 0.03 eV on average and 0.16 at most with the holes twice as far apart, at the same coverage (21 holes, in PBEsol); by 0.03 eV on average and 0.10 at most with a thicker slab (9 holes, in PBEsol); by 0.01 eV on average and 0.08 at most with a finer k-mesh (15 holes, in PBEsol); by 0.03 eV on average and 0.13 at most with a cutoff of 600 eV and exact projectors (9 holes, in r²SCAN). Between our thin slabs of one compound, the distance of the substrate's own lines from each other varies by up to about 0.4 eV (0.7 in SrTiO₃). No shift of a surface species from a free molecule was checked against measurements, and such a one also has the error of the face's vacuum level. The lines are for this coverage, and include the field of the species in the other cells. In three PBEsol tests outside metals, a quarter of the coverage moved a line by 0.14 to 0.37 eV, or 14 to 27% of the species' change to the vacuum level. A line also depends on its structure: bonds 0.02 Å shorter moved one molecule's Hf 4f by 0.22 eV.", "substrate": {"about": "Its own lines are of a hole on one atom near the clean slab's middle, which is only 6 Å under its outermost atoms, moved by their initial-state shifts to the mean of that element's atoms there.", "binding_energy_eV": {"Al 2p3/2": {"r²SCAN": 79.81, "HSE06": 79.76, "PBEsol": 79.46}, "O 1s": {"r²SCAN": 536.52, "HSE06": 536.49, "PBEsol": 536.51}}, "electronic_permittivity_in_the_slab's_middle_in_r²SCAN": 3.1, "change_of_the_vacuum_level_from_the_clean_face's_in_r²SCAN_eV": 0.1}, "lines": [{"line": "Hf 4f7/2", "atom": "Hf1", "which_is": "Hf in HfCl4, bonded to 4 Cl, and to 2 O of the surface", "atoms_like_it_with_itself": 1, "bond_lengths_ang": {"Cl": [2.36, 2.37, 2.41, 2.45], "surface O": [2.29, 2.29]}, "height_over_the_clean_face's_outermost_heavy_atom_ang": 1.2, "binding_energy_eV": {"r²SCAN": 23.62, "HSE06": 23.67, "PBEsol": 23.11}, "shifts": [{"from": "free HfCl4's Hf bonded to 4 Cl", "eV": {"r²SCAN": -0.65, "HSE06": -0.6, "PBEsol": -0.78}, "initial-state_part_in_r²SCAN_eV": 0.27, "final-state_part_in_r²SCAN_eV": -0.92}], "in_r²SCAN": {"bader_charge_without_and_with_the_hole_e": [2.49, 2.51], "species'_gain_of_bader_electrons_with_the_hole": 0.24, "correction_for_the_hole's_images_already_included_eV": 2.82}}, {"line": "Cl 2p3/2", "atom": "Cl2", "which_is": "Cl in HfCl4, bonded to Hf", "atoms_like_it_with_itself": 2, "bond_lengths_ang": {"Hf": [2.36]}, "height_over_the_clean_face's_outermost_heavy_atom_ang": 2.9, "binding_energy_eV": {"r²SCAN": 204.57, "HSE06": 204.6, "PBEsol": 204.56}, "shifts": [{"from": "free HfCl4's Cl bonded to Hf", "eV": {"r²SCAN": -1.56, "HSE06": -1.54, "PBEsol": -1.58}, "initial-state_part_in_r²SCAN_eV": -0.74, "final-state_part_in_r²SCAN_eV": -0.82}], "in_r²SCAN": {"bader_charge_without_and_with_the_hole_e": [-0.61, 0.09], "species'_gain_of_bader_electrons_with_the_hole": 0.14, "correction_for_the_hole's_images_already_included_eV": 2.93}}, {"line": "Cl 2p3/2", "atom": "Cl3", "which_is": "Cl in HfCl4, bonded to Hf", "atoms_like_it_with_itself": 2, "bond_lengths_ang": {"Hf": [2.41]}, "hydrogen_bonds": ["accepted from O, 2.41 Å from the H"], "height_over_the_clean_face's_outermost_heavy_atom_ang": 0.9, "binding_energy_eV": {"r²SCAN": 204.87, "HSE06": 204.89, "PBEsol": 204.8}, "shifts": [{"from": "free HfCl4's Cl bonded to Hf", "eV": {"r²SCAN": -1.26, "HSE06": -1.26, "PBEsol": -1.34}, "initial-state_part_in_r²SCAN_eV": -0.31, "final-state_part_in_r²SCAN_eV": -0.95}], "in_r²SCAN": {"bader_charge_without_and_with_the_hole_e": [-0.67, 0.05], "species'_gain_of_bader_electrons_with_the_hole": 0.13, "range_of_the_like_atoms'_initial-state_shifts_from_this_one_eV": [0.0, 0.09], "correction_for_the_hole's_images_already_included_eV": 2.75}}, {"line": "O 1s", "atom": "O4", "which_is": "surface O bonded to H and Al, and to Hf of the species", "atoms_like_it_with_itself": 2, "bond_lengths_ang": {"H": [0.97], "Al": [1.78], "species Hf": [2.29]}, "height_over_the_clean_face's_outermost_heavy_atom_ang": 0.0, "binding_energy_eV": {"r²SCAN": 538.49, "HSE06": 538.49, "PBEsol": 538.35}, "shifts": [{"from": "the substrate's own line", "eV": {"r²SCAN": 1.97, "HSE06": 2.0, "PBEsol": 1.84}, "initial-state_part_in_r²SCAN_eV": 1.44, "final-state_part_in_r²SCAN_eV": 0.53}], "in_r²SCAN": {"bader_charge_without_and_with_the_hole_e": [-1.44, -0.88], "range_of_the_like_atoms'_initial-state_shifts_from_this_one_eV": [0.0, 0.05], "correction_for_the_hole's_images_already_included_eV": 2.68}}, {"line": "O 1s", "atom": "O5", "which_is": "surface O bonded to 3 Al", "atoms_like_it_with_itself": 1, "bond_lengths_ang": {"Al": [1.72, 1.77, 1.84]}, "height_over_the_clean_face's_outermost_heavy_atom_ang": -2.5, "binding_energy_eV": {"r²SCAN": 535.87, "HSE06": 535.85, "PBEsol": 535.9}, "shifts": [{"from": "the substrate's own line", "eV": {"r²SCAN": -0.65, "HSE06": -0.64, "PBEsol": -0.61}, "initial-state_part_in_r²SCAN_eV": -1.02, "final-state_part_in_r²SCAN_eV": 0.37}], "in_r²SCAN": {"bader_charge_without_and_with_the_hole_e": [-1.65, -0.93], "correction_for_the_hole's_images_already_included_eV": 2.44}}, {"line": "O 1s", "atom": "O6", "which_is": "surface O bonded to 2 H and Al", "atoms_like_it_with_itself": 1, "bond_lengths_ang": {"H": [0.96, 1.03], "Al": [1.85]}, "hydrogen_bonds": ["donated to O, 1.58 Å from the H"], "height_over_the_clean_face's_outermost_heavy_atom_ang": -0.2, "binding_energy_eV": {"r²SCAN": 539.69, "HSE06": 539.7, "PBEsol": 539.51}, "shifts": [{"from": "the substrate's own line", "eV": {"r²SCAN": 3.17, "HSE06": 3.21, "PBEsol": 3.0}, "initial-state_part_in_r²SCAN_eV": 2.04, "final-state_part_in_r²SCAN_eV": 1.13}], "in_r²SCAN": {"bader_charge_without_and_with_the_hole_e": [-1.43, -0.9], "correction_for_the_hole's_images_already_included_eV": 2.62}}], "agreement_of_the_functionals": {"shifts_whose_sign_they_agree_on": 6, "shifts_whose_sign_they_disagree_on": 0, "their_mean_span": "0.12 eV, or 8% of the shifts' mean size"}, "clean_face's_top_atoms'_binding_energies_in_r²SCAN_eV": ["O bonded to H and Al, 0.0 Å deep: 537.04", "O bonded to H and 3 Al, 2.2 Å deep: 539.09", "O bonded to 3 Al, 2.4 Å deep: 536.26"], "structure": {"about": "In Å, with z along the outward normal. The atoms with lines are numbered, and the rest of the species and the slab's nearest atoms follow.", "cell_ang": [[12.576, 0.0, 0.0], [-6.288, 10.891, 0.0], [0.0, 0.0, 25.0]], "atoms": ["Hf1 0.00 0.00 0.00", "Cl2 1.61 -0.34 1.70", "Cl3 0.44 2.34 -0.36", "O4 1.86 -0.46 -1.26", "O5 -2.73 -4.98 -3.72", "O6 -2.10 -4.55 -1.36", "Cl -0.35 -2.34 -0.62", "Cl -1.67 0.11 1.68", "H -1.84 -4.22 -0.50", "H 2.42 -0.87 -0.59", "H -2.89 -5.21 -1.34", "Al -1.51 -3.98 -3.03", "Al -2.30 -6.52 -4.51", "Al 2.22 -0.71 -2.98", "Al -4.14 -4.42 -4.75", "H 0.37 -2.06 -2.67", "O -1.87 0.54 -1.21", "H -6.65 -8.15 -2.59", "H -2.51 0.74 -0.51", "O -3.73 -6.00 -5.80", "H -3.96 -6.86 -0.62", "O -5.30 -5.37 -3.65", "O -1.23 -5.53 -5.79", "O -4.11 -6.22 -1.32", "O -4.36 -2.91 -3.62", "O -2.98 -3.24 -5.78", "O 1.97 0.84 -3.67", "O -3.42 -7.63 -3.67", "O 0.91 -1.87 -3.47", "O -0.74 -6.96 -3.67", "Al -4.70 -6.79 -2.88", "O 0.09 -4.49 -3.57"]}, "run_times": ["the ground state of a slab in VASP, in PBEsol and then r²SCAN and then HSE06, with its answer to a field (187 atoms): 2,498 s on 16 vCPUs (Intel Xeon).", "a core hole of a slab in VASP, in PBEsol and then r²SCAN and then HSE06, 6 runs (187 atoms): 1,741 to 3,080 s each on 16 vCPUs (AMD EPYC, Intel Xeon)."]}